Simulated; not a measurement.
{"formula": "RbCeCl4", "space_group": "Pnma", "property": "orbital make-up of the electronic states", "method": {"name": "r²SCAN+U (U = 1 eV on Ce), with Löwdin's projections of the states", "program": "dft", "known_error": "We haven't tested it with a U on an f shell, and without a U another choice of orbitals often changes a share by 10 to 60% of itself, and typically moves a centre by 0.1 eV, or by 0.3 for an early metal's d and 0.7 for a metal's p."}, "notes": ["The DFT code projects the states on free atoms' orbitals, made orthogonal by Löwdin's method, and our own script averages over energy, so counts and shares are approximate.", "A shell's centre is the mean energy of the middle 80% of its filled states, over all its element's atoms, and its marks are the means around their 10% and 90% points. Its count includes its share of the bonds, so a formally empty shell has one too.", "Energies are from the valence-band top, and states are counted down to −12 eV, or −17 for Rb 4p, Ce 5d and Cl 3p. A shell may have gaps between its marks, so its centre is a mean and needn't be a level. Weight in a distant band can pull a mark far out, and the centre too.", "The U lowers the filled states of the shell that it acts on and raises the empty ones, so these figures depend on its size.", "The shares of the highest filled and the lowest empty state are means over any states that are degenerate with them. Those within 0.3 eV can differ, since a flatter band nearby can outweigh that state.", "Most metals' empty p shells aren't projected on, so their neighbours' counts and shares take in part of that weight.", "The d shell of Ce is wide enough to take in part of the neighbours' states, so its weight in the filled states can be too high.", "These states are calculated without spin–orbit coupling, which would split Ce 4f and Rb 4p.", "The remaining notes are on the crystal's structure and ground state.", "In our tests on UO₂, CeO₂ and CeF₃, the gap in r²SCAN+U was about 1 to 3 eV too narrow (against the measured gaps in Chen and Kaltsoyannis, J. Phys. Chem. C 126, 11426, 2022; Lukens et al., Chemical Science, 2023; and Itoh et al., Journal of Luminescence, 2009).", "r²SCAN+U can choose the wrong magnetic order, or give one to a crystal that really has none."], "caution": "The crystal's structure or ground state is in some doubt; see the notes after the results.", "structure": {"cell": {"a": 7.766, "b": 4.382, "c": 19.48}, "sites": [["Rb", "4c", 0.2218, 0.25, 0.2028], ["Ce", "4c", 0.25, 0.25, 0.9405], ["Cl", "4c", 0.0068, 0.25, 0.0613], ["Cl", "4c", 0.0919, 0.25, 0.8066], ["Cl", "4c", 0.1, 0.25, 0.3652], ["Cl", "4c", 0.142, 0.25, 0.538]], "relaxed_in": "r²SCAN+U (U = 1 eV on Ce)", "starting_structure": "a calculated one from the Alexandria database"}, "values": {"filled_shells": {"Rb 4p": {"electrons_per_atom": 6.0, "centre_eV": -9.6, "lower_mark_eV": -9.7, "upper_mark_eV": -9.5}, "Ce 5d": {"electrons_per_atom": 1.5, "centre_eV": null, "lower_mark_eV": null, "upper_mark_eV": -2.2}, "Ce 4f": {"electrons_per_atom": 1.2, "centre_eV": -0.18, "lower_mark_eV": -2.0, "upper_mark_eV": 0.0}, "Cl 3p": {"electrons_per_atom": 5.5, "centre_eV": -2.51, "lower_mark_eV": -3.9, "upper_mark_eV": -1.4}}, "shares_within_0.3_eV_of_the_valence_band_top_percent": {"Ce 4f": 98, "Cl 3p": 2}, "shares_within_0.3_eV_of_the_conduction_band_bottom_percent": {"Ce 4f": 98, "Cl 3p": 1, "Ce 5d": 1}, "shares_of_the_highest_filled_state_percent": {"Ce 4f": 97, "Cl 3p": 3}, "shares_of_the_lowest_empty_state_percent": {"Ce 4f": 99, "Cl 3p": 1}, "other_spins_edge_below_the_valence_band_top_eV": 1.16, "other_spins_edge_above_the_conduction_band_bottom_eV": 0.88, "top_and_bottom_have_opposite_spins": false}, "ground_state": {"method": "r²SCAN+U", "program": "dft", "energy_above_hull_meV_per_atom": 15, "magnetic_order": "ferromagnetic", "kind_of_order_is_decided_in_this_method": false}, "notes_on_the_results": {"notes": ["Part of Ce 5d lies far down, among the s bands, which pull its lower mark down to −14.7 eV, and can pull its centre too, which comes out at −4.62 eV, so neither is given as a value.", "The highest energy at which Rb 4p holds most of the states is −9.49 eV, and the next band begins 5.20 eV above that.", "The remaining notes are on the crystal's structure and ground state.", "The magnetic order is undecided, since the lowest states are too close to rank with confidence.", "The electrons with a U may settle in several states, and this is the lowest that a search found in this cell."]}, "run_times": {"this_property": ["r²SCAN+U single point with density of states (24 atoms, 72 k-points, 273-point k-mesh for the density of states, spin-polarised): 8.4 min on 16 vCPUs (Intel Xeon)."]}}